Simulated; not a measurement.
{"material": "ScPd₂Ga on Ge(110)", "family": "metallic compounds on silicon and germanium", "design": {"semiconductor": "Ge", "face": "(110)", "contact": "ScPd2Ga"}, "name": "ScPd₂Ga on Ge(110)", "semiconductor": "Ge", "semiconductor_face": "(110)", "contact": "ScPd2Ga", "contact_structure": "relaxed from COD 1523491", "contact_space_group": "Fm-3m", "spin": "none, so any magnetic order is left out", "terminating_element": null, "segregated_element": null, "method": "Periodic cells of alternating semiconductor and contact, each with two interfaces and its own orientation of the contact, which takes the strain. The learned potential PET-MAD chose each cell's endings and arrangement. Our DFT code then relaxed all but the semiconductor's middle in r²SCAN (PAW, 480 eV). A barrier joins r²SCAN's Fermi level to the bulk's HSE06 band edges through the electrostatic potential in that middle, with spin–orbit coupling in the valence edge. It and the interface energy are means of the cell's two interfaces. The interface energy is against the bulk semiconductor and the strained contact, whose strain energy is the learned potential's, at the chemical potentials given, which are in the middle of any range that is left free, and against the pure element for any added atoms. That with no reservoir has each cell at the potentials that favour it least, of those that the two crystals allow. A relaxation has settled once its forces are under 0.12 eV/Å and the next step promises under 0.03 eV, or once they are under 0.35 eV/Å and two steps have gained under 0.03 eV.", "check_against_measurements": {"summary": "This method failed its comparison with measurements on such contacts. Against published barriers of 12 compound contacts on Si and Ge, half of them sputtered nitrides and most with one reading, it was 0.30 eV off (root mean square). The difference between two contacts was 0.36 eV off, which is worse than the 0.26 eV of predicting none, and had the right sign in only 7 of 18 pairs that differ by 0.2 eV or more. Three of the nitrides, including the worst miss, had an amorphous layer at the interface, which the calculation lacks, but it fails without them too. SiGe and interface energies are unchecked. So these values are this method's, and aren't known to be a real contact's.", "properties": {}}, "known_limit": "In the comparison with measurements, six of the seven contacts on Ge whose electron barriers were calculated under 0.35 eV measure 0.49 to 0.60 eV. So a low calculated electron barrier on Ge, or a high one for holes, is probably not a real contact's.", "notes": ["every interface is clean and at 0 K; the search lets the outer 3 to 4 Å of each crystal mix, which for a reactive metal can take up most or all of the contact, as that may be only 11 Å thick", "the search is short and can miss the lowest arrangement, and the barriers have no image lowering or band bending", "the k-mesh is shifted to leave out the zone's centre, so states at a band's very edge aren't sampled; a negative barrier means that the Fermi level lies in the band, and its size is rough", "VASP supplied the band edges' small steps from the k-mesh to the true extrema, and the spin–orbit shift"], "caution": "Some of these results are doubtful; see the notes after them.", "electron_barrier_eV": 0.45, "hole_barrier_eV": 0.2, "hse06_band_gap_eV": 0.65, "interface_energy_J_per_m2": 0.48, "interface_energy_with_no_reservoir_J_per_m2": 1.2, "values_are": "means over the cells", "cells_without_a_result": 0, "barrier_standard_error_eV": 0.08, "barrier_standard_error_is": "from the 0.14 eV by which such a contact's cells usually scatter", "chemical_potentials_against_the_elements_eV": {"Ge": 0.0, "Sc": -1.2, "Pd": -0.6, "Ga": -1.2}, "cells": [{"contact_face": "(111)", "contact_strains_percent": [3.4, 1.4], "area_angstrom2": 91.1, "formula": "Ga15Ge102Pd40Sc22", "electron_barrier_eV": 0.48, "hole_barrier_eV": 0.17, "interface_energy_J_per_m2": 0.28, "k_mesh": [4, 2, 1], "largest_force_eV_per_angstrom": 0.059, "relaxation_settled": true, "thickest_mixed_layer_angstrom": 2.0, "contact_atoms": 77, "contact_atoms_over_3.6_angstrom_from_the_semiconductors": 45, "structure_from_the_learned_potential": {"lattice_angstrom": [[-8.027, 0.0, 0.0], [-4.013, -11.351, 0.0], [-1.316, 3.19, 39.315]], "species": ["Ga", "Ga", "Ga", "Ga", "Ga", "Pd", "Pd", "Pd", "Pd", "Pd", "Sc", "Sc", "Sc", "Sc", "Sc", "Pd", "Pd", "Pd", "Pd", "Ge", "Ge", "Ge", "Ge", "Ge", "Ge", "Ge", "Ge", "Sc", "Ge", "Ge", "Ge", "Ge", "Ge", "Ge", "Ge", "Ge", "Ge", "Ge", "Ge", "Ge", "Ge", "Ge", "Ge", "Ge", "Ge", "Ge", "Ge", "Ge", "Ge", "Ge", "Ge", "Ge", "Ge", "Ge", "Ge", "Ge", "Ge", "Ge", "Ge", "Ge", "Ge", "Ge", "Ge", "Ge", "Ge", "Ge", "Ge", "Ge", "Ge", "Ge", "Ge", "Ge", "Ge", "Ge", "Ge", "Ge", "Ge", "Ge", "Ge", "Ge", "Ge", "Ge", "Ge", "Ge", "Ge", "Ge", "Ge", "Ge", "Ge", "Ge", "Ge", "Ge", "Ge", "Ge", "Ge", "Ge", "Ge", "Ge", "Ge", "Ge", "Ge", "Ge", "Ge", "Ge", "Ge", "Ge", "Ge", "Ge", "Ge", "Ge", "Ge", "Ge", "Ge", "Ge", "Ge", "Ge", "Sc", "Pd", "Ge", "Ge", "Pd", "Ge", "Ge", "Ge", "Ge", "Pd", "Pd", "Pd", "Pd", "Sc", "Sc", "Sc", "Sc", "Sc", "Pd", "Pd", "Pd", "Pd", "Pd", "Ga", "Ga", "Ga", "Ga", "Ga", "Pd", "Pd", "Pd", "Pd", "Pd", "Sc", "Sc", "Sc", "Sc", "Sc", "Pd", "Pd", "Pd", "Pd", "Pd", "Ga", "Ga", "Ga", "Ga", "Ga", "Pd", "Pd", "Pd", "Pd", "Pd", "Sc", "Sc", "Sc", "Sc", "Sc", "Pd", "Pd", "Pd", "Pd", "Pd"], "cartesian_positions_angstrom": [[-9.854, -9.217, -16.262], [-2.009, -0.178, -16.195], [-6.079, -7.03, -16.182], [-2.048, -4.727, -16.182], [-5.88, -2.466, -16.052], [-4.543, -0.222, -15.502], [-4.474, -5.176, -15.387], [-8.525, -6.564, -15.178], [-5.157, -9.24, -15.212], [-8.229, -1.702, -15.073], [-3.175, -7.519, -14.401], [-3.115, -2.454, -14.39], [-7.774, -9.086, -14.248], [-11.02, -10.8, -14.111], [-7.742, -4.154, -13.98], [-1.9, -0.047, -13.562], [-5.817, -1.971, -13.498], [-6.161, -6.752, -13.505], [-2.352, -5.099, -13.456], [-5.026, -4.442, -13.104], [-4.316, -0.08, -12.789], [-5.332, -8.991, -12.596], [-8.531, -6.75, -12.509], [-8.0, -1.452, -12.305], [-9.86, -8.994, -12.265], [-1.779, -3.078, -12.048], [-3.966, -6.656, -12.01], [-4.36, -2.54, -11.184], [-5.857, -9.884, -10.226], [-7.947, -11.254, -10.158], [-7.953, -0.098, -10.138], [-6.197, -4.232, -10.154], [-8.159, -5.759, -10.145], [-10.007, -9.936, -10.011], [-2.07, -4.252, -9.882], [-4.156, -5.61, -9.837], [-4.027, -1.394, -8.084], [-6.002, -8.561, -8.097], [-6.053, -2.872, -8.061], [-8.006, -1.394, -8.04], [-8.006, -7.108, -8.069], [-10.023, -8.505, -8.021], [-1.996, -2.777, -7.962], [-4.022, -7.136, -7.963], [-10.033, -9.932, -6.02], [-6.02, -9.932, -6.02], [-6.02, -4.257, -6.02], [-2.007, -4.257, -6.02], [-8.027, -5.676, -6.02], [-4.013, -5.676, -6.02], [-8.027, -11.351, -6.02], [-4.013, -11.351, -6.02], [-8.027, -7.095, -4.013], [-4.013, -7.095, -4.013], [-4.013, -1.419, -4.013], [-8.027, -1.419, -4.013], [-6.02, -2.838, -4.013], [-2.007, -2.838, -4.013], [-6.02, -8.514, -4.013], [-10.033, -8.514, -4.013], [-6.02, -4.257, -2.007], [-2.007, -4.257, -2.007], [-6.02, -9.932, -2.007], [-10.033, -9.932, -2.007], [-8.027, -11.351, -2.007], [-4.013, -11.351, -2.007], [-4.013, -5.676, -2.007], [-8.027, -5.676, -2.007], [-4.013, -1.419, 0.0], [-8.027, -1.419, 0.0], [-4.013, -7.095, 0.0], [-8.027, -7.095, 0.0], [-6.02, -8.514, 0.0], [-10.033, -8.514, 0.0], [-2.007, -2.838, 0.0], [-6.02, -2.838, 0.0], [-6.02, -9.932, 2.007], [-10.033, -9.932, 2.007], [-2.007, -4.257, 2.007], [-6.02, -4.257, 2.007], [-4.013, -5.676, 2.007], [-8.027, -5.676, 2.007], [-4.013, -11.351, 2.007], [-8.027, -11.351, 2.007], [-4.013, -7.095, 4.013], [-8.027, -7.095, 4.013], [-8.027, -1.419, 4.013], [-4.013, -1.419, 4.013], [-2.007, -2.838, 4.013], [-6.02, -2.838, 4.013], [-10.033, -8.514, 4.013], [-6.02, -8.514, 4.013], [-2.007, -4.257, 6.02], [-6.02, -4.257, 6.02], [-10.033, -9.932, 6.02], [-6.02, -9.932, 6.02], [-4.013, -11.351, 6.02], [-8.027, -11.351, 6.02], [-8.027, -5.676, 6.02], [-4.013, -5.676, 6.02], [-8.06, -7.127, 7.953], [-6.021, -8.448, 7.954], [-8.029, -1.433, 8.0], [-2.001, -2.851, 8.061], [-4.007, -1.422, 8.078], [-10.038, -8.564, 8.068], [-3.993, -7.07, 8.087], [-6.032, -2.895, 8.105], [-8.093, -5.776, 9.944], [-4.049, -11.276, 9.942], [-5.981, -9.786, 9.969], [-1.953, -4.191, 10.137], [-3.857, 0.002, 10.156], [-3.963, -5.635, 10.143], [-9.99, -9.877, 10.204], [-6.094, -4.36, 10.249], [-5.98, -1.632, 10.854], [-0.652, -1.477, 11.815], [-8.236, -7.281, 11.888], [-6.274, -8.624, 12.127], [-10.431, -8.461, 12.187], [-3.366, -1.372, 12.438], [-7.388, -3.647, 12.601], [-3.55, -6.118, 12.557], [-11.623, -10.747, 12.794], [-2.088, -3.717, 12.568], [-6.126, -6.164, 13.308], [-6.23, -1.435, 13.531], [-6.085, -10.677, 13.603], [-8.88, -10.136, 13.675], [-4.54, -3.681, 13.936], [-9.02, -5.821, 14.029], [-4.478, -8.363, 14.158], [-0.911, -1.692, 14.48], [-3.79, -1.074, 14.99], [-7.106, -3.957, 15.101], [-7.248, -8.356, 15.104], [-11.458, -10.724, 15.353], [-3.551, -5.994, 15.229], [-2.04, -3.822, 16.05], [-10.013, -8.215, 15.852], [-6.003, -6.137, 15.984], [-5.987, -10.566, 16.163], [-6.122, -1.579, 16.114], [-4.676, -3.781, 16.816], [-0.643, -1.437, 17.188], [-8.782, -10.393, 16.642], [-4.556, -8.302, 16.936], [-8.528, -6.138, 16.734], [-3.22, -5.994, 17.814], [-7.417, -3.835, 17.765], [-3.392, -1.397, 17.649], [-11.25, -10.574, 18.0], [-7.232, -8.379, 17.775], [-5.979, -1.659, 18.684], [-5.893, -10.604, 18.867], [-9.851, -8.25, 18.461], [-5.884, -6.076, 18.686], [-2.088, -3.55, 18.722], [-4.641, -3.796, 19.514], [-0.655, -1.534, 19.798], [-8.609, -10.595, 19.453], [-4.589, -8.315, 19.613], [-8.609, -6.064, 19.496], [-3.251, -5.968, 20.497], [-7.27, -3.932, 20.477], [-3.418, -1.451, 20.437], [-11.506, -10.657, 20.689], [-7.201, -8.416, 20.508], [-9.951, -8.365, 21.149], [-5.904, -6.101, 21.451], [-1.894, -3.723, 21.439], [-6.035, -1.559, 21.352], [-6.009, -10.627, 21.648], [-4.539, -3.815, 22.124], [-0.554, -1.433, 22.536], [-8.744, -10.649, 22.152], [-4.444, -8.227, 22.257], [-8.629, -6.15, 22.161]]}, "structure_relaxed_in_r2scan": {"lattice_angstrom": [[-8.027, 0.0, 0.0], [-4.013, -11.351, 0.0], [-1.155, 3.288, 39.307]], "species": ["Ga", "Ga", "Ga", "Ga", "Ga", "Pd", "Pd", "Pd", "Pd", "Pd", "Sc", "Sc", "Sc", "Sc", "Sc", "Pd", "Pd", "Pd", "Pd", "Ge", "Ge", "Ge", "Ge", "Ge", "Ge", "Ge", "Ge", "Sc", "Ge", "Ge", "Ge", "Ge", "Ge", "Ge", "Ge", "Ge", "Ge", "Ge", "Ge", "Ge", "Ge", "Ge", "Ge", "Ge", "Ge", "Ge", "Ge", "Ge", "Ge", "Ge", "Ge", "Ge", "Ge", "Ge", "Ge", "Ge", "Ge", "Ge", "Ge", "Ge", "Ge", "Ge", "Ge", "Ge", "Ge", "Ge", "Ge", "Ge", "Ge", "Ge", "Ge", "Ge", "Ge", "Ge", "Ge", "Ge", "Ge", "Ge", "Ge", "Ge", "Ge", "Ge", "Ge", "Ge", "Ge", "Ge", "Ge", "Ge", "Ge", "Ge", "Ge", "Ge", "Ge", "Ge", "Ge", "Ge", "Ge", "Ge", "Ge", "Ge", "Ge", "Ge", "Ge", "Ge", "Ge", "Ge", "Ge", "Ge", "Ge", "Ge", "Ge", "Ge", "Ge", "Ge", "Ge", "Ge", "Sc", "Pd", "Ge", "Ge", "Pd", "Ge", "Ge", "Ge", "Ge", "Pd", "Pd", "Pd", "Pd", "Sc", "Sc", "Sc", "Sc", "Sc", "Pd", "Pd", "Pd", "Pd", "Pd", "Ga", "Ga", "Ga", "Ga", "Ga", "Pd", "Pd", "Pd", "Pd", "Pd", "Sc", "Sc", "Sc", "Sc", "Sc", "Pd", "Pd", "Pd", "Pd", "Pd", "Ga", "Ga", "Ga", "Ga", "Ga", "Pd", "Pd", "Pd", "Pd", "Pd", "Sc", "Sc", "Sc", "Sc", "Sc", "Pd", "Pd", "Pd", "Pd", "Pd"], "cartesian_positions_angstrom": [[-9.92, -9.301, -16.199], [-2.03, -0.218, -16.283], [-6.139, -7.048, -16.207], [-2.136, -4.786, -16.142], [-5.929, -2.415, -16.028], [-4.493, -0.235, -15.429], [-4.518, -5.229, -15.357], [-8.479, -6.452, -15.068], [-4.982, -9.243, -15.396], [-8.262, -1.763, -15.067], [-3.099, -7.546, -14.344], [-3.125, -2.463, -14.398], [-7.708, -9.065, -14.297], [-11.028, -10.806, -14.045], [-7.741, -4.112, -13.822], [-1.888, 0.043, -13.681], [-5.826, -1.917, -13.451], [-6.157, -6.733, -13.484], [-2.367, -5.082, -13.414], [-4.978, -4.368, -13.116], [-4.261, -0.063, -12.74], [-5.245, -8.982, -12.626], [-8.515, -6.819, -12.474], [-8.067, -1.412, -12.308], [-9.756, -9.05, -12.259], [-1.842, -3.026, -12.014], [-4.04, -6.596, -12.018], [-4.376, -2.531, -11.084], [-5.825, -9.836, -10.228], [-7.889, -11.228, -10.134], [-7.967, -0.092, -10.129], [-6.234, -4.249, -10.152], [-8.165, -5.805, -10.137], [-9.991, -9.968, -9.995], [-2.059, -4.276, -9.89], [-4.172, -5.6, -9.827], [-4.02, -1.416, -8.076], [-5.994, -8.556, -8.085], [-6.081, -2.876, -8.065], [-8.019, -1.39, -8.04], [-8.004, -7.123, -8.05], [-10.027, -8.512, -8.022], [-1.989, -2.802, -7.968], [-4.017, -7.13, -7.954], [-10.033, -9.932, -6.02], [-6.02, -9.932, -6.02], [-6.02, -4.257, -6.02], [-2.007, -4.257, -6.02], [-8.027, -5.676, -6.02], [-4.013, -5.676, -6.02], [-8.027, -11.351, -6.02], [-4.013, -11.351, -6.02], [-8.027, -7.095, -4.013], [-4.013, -7.095, -4.013], [-4.013, -1.419, -4.013], [-8.027, -1.419, -4.013], [-6.02, -2.838, -4.013], [-2.007, -2.838, -4.013], [-6.02, -8.514, -4.013], [-10.033, -8.514, -4.013], [-6.02, -4.257, -2.007], [-2.007, -4.257, -2.007], [-6.02, -9.932, -2.007], [-10.033, -9.932, -2.007], [-8.027, -11.351, -2.007], [-4.013, -11.351, -2.007], [-4.013, -5.676, -2.007], [-8.027, -5.676, -2.007], [-4.013, -1.419, 0.0], [-8.027, -1.419, 0.0], [-4.013, -7.095, 0.0], [-8.027, -7.095, 0.0], [-6.02, -8.514, 0.0], [-10.033, -8.514, 0.0], [-2.007, -2.838, 0.0], [-6.02, -2.838, 0.0], [-6.02, -9.932, 2.007], [-10.033, -9.932, 2.007], [-2.007, -4.257, 2.007], [-6.02, -4.257, 2.007], [-4.013, -5.676, 2.007], [-8.027, -5.676, 2.007], [-4.013, -11.351, 2.007], [-8.027, -11.351, 2.007], [-4.013, -7.095, 4.013], [-8.027, -7.095, 4.013], [-8.027, -1.419, 4.013], [-4.013, -1.419, 4.013], [-2.007, -2.838, 4.013], [-6.02, -2.838, 4.013], [-10.033, -8.514, 4.013], [-6.02, -8.514, 4.013], [-2.007, -4.257, 6.02], [-6.02, -4.257, 6.02], [-10.033, -9.932, 6.02], [-6.02, -9.932, 6.02], [-4.013, -11.351, 6.02], [-8.027, -11.351, 6.02], [-8.027, -5.676, 6.02], [-4.013, -5.676, 6.02], [-8.063, -7.126, 7.947], [-6.031, -8.457, 7.942], [-8.031, -1.419, 8.005], [-1.999, -2.843, 8.065], [-4.006, -1.409, 8.087], [-10.048, -8.545, 8.049], [-4.019, -7.069, 8.078], [-6.043, -2.888, 8.112], [-8.111, -5.814, 9.967], [-3.996, -11.25, 9.935], [-5.925, -9.755, 9.974], [-1.992, -4.255, 10.069], [-3.809, 0.04, 10.147], [-3.997, -5.667, 10.154], [-9.929, -9.871, 10.172], [-6.138, -4.369, 10.251], [-5.911, -1.597, 10.874], [-0.634, -1.41, 11.833], [-8.277, -7.316, 11.938], [-6.281, -8.623, 12.134], [-10.498, -8.495, 12.146], [-3.339, -1.383, 12.412], [-7.422, -3.601, 12.523], [-3.562, -6.13, 12.59], [-11.669, -10.699, 12.816], [-2.085, -3.694, 12.472], [-6.078, -6.225, 13.292], [-6.245, -1.432, 13.535], [-6.101, -10.67, 13.64], [-8.9, -10.171, 13.577], [-4.432, -3.692, 13.961], [-9.052, -5.728, 13.979], [-4.552, -8.358, 14.256], [-0.901, -1.715, 14.514], [-3.803, -1.08, 14.952], [-6.95, -3.941, 14.964], [-7.404, -8.328, 14.984], [-11.461, -10.728, 15.345], [-3.452, -6.074, 15.379], [-2.096, -3.831, 16.091], [-10.032, -8.28, 15.921], [-6.016, -6.153, 15.92], [-5.982, -10.626, 16.167], [-6.128, -1.616, 16.111], [-4.669, -3.824, 16.851], [-0.66, -1.5, 17.218], [-8.797, -10.455, 16.632], [-4.527, -8.377, 17.026], [-8.617, -6.136, 16.613], [-3.23, -6.025, 17.933], [-7.405, -3.892, 17.678], [-3.42, -1.438, 17.668], [-11.245, -10.642, 17.992], [-7.27, -8.395, 17.647], [-6.022, -1.727, 18.687], [-5.893, -10.578, 18.82], [-9.844, -8.315, 18.549], [-5.961, -6.162, 18.558], [-2.023, -3.606, 18.796], [-4.631, -3.788, 19.541], [-0.637, -1.475, 19.833], [-8.627, -10.601, 19.456], [-4.574, -8.343, 19.655], [-8.618, -6.065, 19.469], [-3.128, -5.808, 20.576], [-7.361, -3.874, 20.389], [-3.367, -1.398, 20.444], [-11.409, -10.608, 20.713], [-7.297, -8.384, 20.369], [-9.927, -8.287, 21.226], [-5.909, -6.072, 21.246], [-1.88, -3.603, 21.551], [-6.004, -1.551, 21.366], [-5.956, -10.546, 21.611], [-4.64, -3.866, 22.19], [-0.5, -1.236, 22.619], [-8.693, -10.623, 22.146], [-4.466, -8.084, 22.274], [-8.541, -6.056, 22.209]]}}, {"contact_face": "(100)", "contact_strains_percent": [0.2, -5.6], "area_angstrom2": 113.9, "formula": "Ga24Ge130Pd59Sc27", "electron_barrier_eV": 0.4, "hole_barrier_eV": 0.25, "interface_energy_J_per_m2": 0.65, "k_mesh": [4, 2, 1], "largest_force_eV_per_angstrom": 0.083, "relaxation_settled": true, "thickest_mixed_layer_angstrom": 2.2, "contact_atoms": 110, "contact_atoms_over_3.6_angstrom_from_the_semiconductors": 66, "structure_from_the_learned_potential": {"lattice_angstrom": [[-8.027, 5.676, 0.0], [-4.013, -11.351, 0.0], [-4.096, -1.415, 41.14]], "species": ["Ga", "Ga", "Ga", "Ga", "Ga", "Sc", "Sc", "Ga", "Sc", "Sc", "Sc", "Sc", "Pd", "Pd", "Pd", "Pd", "Pd", "Pd", "Pd", "Pd", "Ge", "Ge", "Pd", "Ge", "Ge", "Ge", "Ge", "Pd", "Ge", "Ge", "Ge", "Sc", "Pd", "Ge", "Sc", "Ge", "Ge", "Ge", "Ge", "Ge", "Ge", "Ge", "Ge", "Ge", "Ge", "Ge", "Ge", "Ge", "Ge", "Ge", "Ge", "Ge", "Ge", "Ge", "Ge", "Ge", "Ge", "Ge", "Ge", "Ge", "Ge", "Ge", "Ge", "Ge", "Ge", "Ge", "Ge", "Ge", "Ge", "Ge", "Ge", "Ge", "Ge", "Ge", "Ge", "Ge", "Ge", "Ge", "Ge", "Ge", "Ge", "Ge", "Ge", "Ge", "Ge", "Ge", "Ge", "Ge", "Ge", "Ge", "Ge", "Ge", "Ge", "Ge", "Ge", "Ge", "Ge", "Ge", "Ge", "Ge", "Ge", "Ge", "Ge", "Ge", "Ge", "Ge", "Ge", "Ge", "Ge", "Ge", "Ge", "Ge", "Ge", "Ge", "Ge", "Ge", "Ge", "Ge", "Ge", "Ge", "Ge", "Ge", "Ge", "Ge", "Ge", "Ge", "Ge", "Ge", "Ge", "Ge", "Ge", "Ge", "Ge", "Ge", "Ge", "Ge", "Ge", "Ge", "Ge", "Ge", "Ge", "Ge", "Ge", "Ge", "Ge", "Sc", "Ge", "Ge", "Ge", "Ge", "Ge", "Ge", "Ge", "Ge", "Ge", "Ge", "Pd", "Pd", "Pd", "Pd", "Pd", "Pd", "Pd", "Pd", "Pd", "Pd", "Pd", "Pd", "Sc", "Sc", "Sc", "Sc", "Sc", "Sc", "Ga", "Ga", "Ga", "Ga", "Ga", "Ga", "Pd", "Pd", "Pd", "Pd", "Pd", "Pd", "Pd", "Pd", "Pd", "Pd", "Pd", "Pd", "Sc", "Sc", "Sc", "Sc", "Sc", "Sc", "Ga", "Ga", "Ga", "Ga", "Ga", "Ga", "Pd", "Pd", "Pd", "Pd", "Pd", "Pd", "Pd", "Pd", "Pd", "Pd", "Pd", "Pd", "Sc", "Sc", "Sc", "Sc", "Sc", "Sc", "Ga", "Ga", "Ga", "Ga", "Ga", "Ga", "Pd", "Pd", "Pd", "Pd", "Pd", "Pd", "Pd", "Pd", "Pd", "Pd", "Pd", "Pd"], "cartesian_positions_angstrom": [[-9.552, -5.482, -15.888], [-3.738, -7.484, -15.636], [-7.552, 0.153, -15.613], [-3.671, 2.025, -15.677], [-5.744, -3.598, -15.615], [-6.716, -6.443, -15.757], [-4.551, -0.819, -15.652], [-1.599, -1.81, -15.377], [-6.705, 3.187, -15.52], [-4.299, -10.424, -15.229], [-8.844, -2.534, -15.267], [-2.513, -4.859, -15.039], [-5.79, -8.435, -14.173], [-5.598, 1.121, -14.115], [-8.528, -7.556, -13.946], [-8.4, 1.928, -13.818], [-4.93, -5.583, -13.901], [-3.917, -2.811, -13.814], [-6.589, -1.693, -13.83], [-7.713, -4.596, -13.83], [-10.37, -5.944, -13.536], [-2.121, 0.015, -13.445], [-2.808, -7.328, -13.345], [-8.65, -0.425, -13.031], [-9.92, -3.772, -12.625], [-4.454, -0.661, -12.594], [-5.751, -3.716, -12.471], [-8.271, 4.379, -12.358], [-6.434, 2.701, -12.338], [-7.134, -6.502, -12.239], [-2.07, -2.975, -12.188], [-3.57, 1.999, -12.125], [-4.521, -9.717, -12.066], [-4.798, -7.254, -11.858], [-7.974, -2.526, -11.268], [-8.051, 0.044, -10.254], [-8.046, 5.455, -10.165], [-10.058, -4.367, -10.116], [-4.081, -0.025, -10.134], [-6.043, 1.522, -10.097], [-7.954, -5.691, -10.028], [-2.069, -4.276, -10.079], [-5.945, -9.988, -9.968], [-4.048, -5.752, -9.986], [-5.97, -4.221, -9.936], [-8.052, -1.337, -8.108], [-10.014, -2.866, -8.089], [-4.004, -1.401, -8.058], [-2.014, -2.864, -8.059], [-8.004, -7.115, -8.021], [-6.026, 2.846, -8.025], [-8.032, 4.236, -8.026], [-6.008, -8.538, -8.008], [-6.038, -2.754, -7.985], [-4.004, -7.134, -7.985], [-6.02, -4.257, -6.02], [-6.02, 1.419, -6.02], [-2.007, -4.257, -6.02], [-2.007, 1.419, -6.02], [-10.033, -4.257, -6.02], [-4.013, 0.0, -6.02], [-8.027, -5.676, -6.02], [0.0, 0.0, -6.02], [-4.013, -5.676, -6.02], [-8.027, 0.0, -6.02], [-4.013, -1.419, -4.013], [-8.027, -7.095, -4.013], [-8.027, 4.257, -4.013], [-4.013, -7.095, -4.013], [-8.027, -1.419, -4.013], [-6.02, -8.514, -4.013], [-6.02, -2.838, -4.013], [-10.033, -2.838, -4.013], [-2.007, -2.838, -4.013], [-6.02, 2.838, -4.013], [-2.007, 1.419, -2.007], [-6.02, -4.257, -2.007], [-10.033, -4.257, -2.007], [-2.007, -4.257, -2.007], [-6.02, 1.419, -2.007], [-4.013, -5.676, -2.007], [-4.013, 0.0, -2.007], [-8.027, 0.0, -2.007], [0.0, 0.0, -2.007], [-8.027, -5.676, -2.007], [-4.013, -7.095, 0.0], [-4.013, -1.419, 0.0], [-8.027, -1.419, 0.0], [-8.027, 4.257, 0.0], [-8.027, -7.095, 0.0], [-2.007, -2.838, 0.0], [-6.02, -8.514, 0.0], [-6.02, 2.838, 0.0], [-10.033, -2.838, 0.0], [-6.02, -2.838, 0.0], [-2.007, -4.257, 2.007], [-2.007, 1.419, 2.007], [-6.02, 1.419, 2.007], [-10.033, -4.257, 2.007], [-6.02, -4.257, 2.007], [0.0, 0.0, 2.007], [-4.013, -5.676, 2.007], [-8.027, -5.676, 2.007], [-8.027, 0.0, 2.007], [-4.013, 0.0, 2.007], [-8.027, 4.257, 4.013], [-4.013, -7.095, 4.013], [-8.027, -7.095, 4.013], [-8.027, -1.419, 4.013], [-4.013, -1.419, 4.013], [-10.033, -2.838, 4.013], [-2.007, -2.838, 4.013], [-6.02, -2.838, 4.013], [-6.02, 2.838, 4.013], [-6.02, -8.514, 4.013], [-10.033, -4.257, 6.02], [-2.007, -4.257, 6.02], [-6.02, -4.257, 6.02], [-6.02, 1.419, 6.02], [-2.007, 1.419, 6.02], [-8.027, 0.0, 6.02], [0.0, 0.0, 6.02], [-4.013, 0.0, 6.02], [-8.027, -5.676, 6.02], [-4.013, -5.676, 6.02], [-7.998, -7.168, 7.911], [-6.026, 2.868, 7.967], [-5.973, -8.49, 7.966], [-2.047, -2.814, 7.997], [-8.049, 4.254, 8.047], [-4.047, -1.414, 8.051], [-3.975, -7.058, 8.097], [-10.013, -2.858, 8.108], [-8.038, -1.393, 8.11], [-6.042, -2.872, 8.108], [-6.016, -9.971, 9.877], [-8.04, -5.869, 9.913], [-6.003, 1.457, 9.929], [-2.067, -4.113, 10.07], [-9.963, -4.375, 10.091], [-8.061, 0.153, 10.091], [-0.013, -0.006, 10.075], [-4.042, -0.018, 10.129], [-6.137, -4.386, 10.145], [-3.982, -5.738, 10.234], [-4.424, -2.646, 11.339], [-7.869, -7.194, 11.985], [-5.872, -8.742, 11.99], [-5.769, 2.644, 12.055], [-1.927, -2.61, 12.213], [-9.374, -4.078, 12.51], [-3.629, -6.754, 12.549], [-0.477, -0.466, 12.492], [-8.06, 0.04, 12.566], [-6.714, -3.543, 12.713], [-4.119, -0.216, 12.855], [-10.247, -6.439, 13.311], [-7.871, 2.593, 13.377], [-3.61, -9.273, 13.399], [-2.159, -4.764, 13.519], [-9.405, -1.816, 13.607], [-6.311, -1.302, 13.619], [-7.648, -5.56, 13.76], [-2.208, 0.954, 13.807], [-4.914, -4.986, 14.021], [-3.78, -2.428, 14.084], [-5.74, -7.625, 14.195], [-5.538, 1.389, 14.172], [-1.525, -1.382, 15.191], [-7.906, 0.581, 15.416], [-3.465, -6.965, 15.479], [-9.767, -4.867, 15.443], [-7.728, -8.712, 15.623], [-5.875, -3.15, 15.716], [-6.691, 3.479, 15.605], [-4.745, -0.412, 15.788], [-4.654, -9.696, 15.74], [-2.844, -4.146, 15.837], [-6.614, -5.95, 16.001], [-8.716, -2.161, 15.988], [-5.564, -7.9, 17.325], [-7.74, 5.346, 17.165], [-5.874, 1.571, 17.157], [-3.483, -2.139, 17.154], [-9.752, -0.246, 17.44], [-7.912, -4.096, 17.405], [-8.746, 2.544, 17.22], [-6.849, -1.196, 17.434], [-4.602, -5.091, 17.456], [-10.773, -3.154, 17.448], [-8.887, -6.847, 17.268], [-2.554, 0.562, 17.048], [-4.637, -0.301, 18.838], [-2.678, -3.989, 19.069], [-8.79, -2.163, 19.108], [-6.76, -6.022, 18.95], [-4.759, -9.854, 19.025], [-6.78, 3.483, 18.918], [-3.706, -6.954, 19.094], [-9.802, -5.038, 19.028], [-3.726, 2.513, 18.792], [-1.692, -1.246, 19.021], [-7.744, 0.684, 18.995], [-5.719, -3.137, 18.877], [-2.846, 0.698, 20.625], [-8.605, 2.496, 20.704], [-6.649, -1.254, 20.511], [-4.792, -4.994, 20.525], [-10.762, -3.176, 20.719], [-8.768, -6.961, 20.528], [-9.736, -0.265, 20.784], [-7.738, -4.12, 20.602], [-5.81, -7.882, 20.638], [-7.596, 5.35, 20.754], [-5.706, 1.572, 20.541], [-3.845, -2.168, 20.694], [-5.826, -3.189, 22.337], [-3.807, -6.857, 22.286], [-9.62, -5.06, 22.398], [-3.808, 2.592, 22.309], [-1.714, -1.212, 22.18], [-7.614, 0.528, 22.331], [-4.79, -9.718, 22.231], [-6.674, 3.436, 22.362], [-4.73, -0.28, 22.243], [-2.814, -4.066, 22.266], [-8.704, -2.246, 22.373], [-6.735, -5.977, 22.275], [-3.759, -2.16, 23.808], [-9.817, -0.262, 23.909], [-7.534, -4.312, 24.272], [-5.756, -7.846, 23.963], [-7.821, 5.602, 23.929], [-5.618, 1.393, 24.048], [-10.843, -3.091, 23.923], [-8.57, -6.897, 24.129], [-2.71, 0.692, 23.915], [-8.832, 2.479, 23.796], [-6.507, -1.292, 24.11], [-4.783, -5.072, 24.142]]}, "structure_relaxed_in_r2scan": {"lattice_angstrom": [[-8.027, 5.676, 0.0], [-4.013, -11.351, 0.0], [-4.101, -1.417, 41.116]], "species": ["Ga", "Ga", "Ga", "Ga", "Ga", "Sc", "Sc", "Ga", "Sc", "Sc", "Sc", "Sc", "Pd", "Pd", "Pd", "Pd", "Pd", "Pd", "Pd", "Pd", "Ge", "Ge", "Pd", "Ge", "Ge", "Ge", "Ge", "Pd", "Ge", "Ge", "Ge", "Sc", "Pd", "Ge", "Sc", "Ge", "Ge", "Ge", "Ge", "Ge", "Ge", "Ge", "Ge", "Ge", "Ge", "Ge", "Ge", "Ge", "Ge", "Ge", "Ge", "Ge", "Ge", "Ge", "Ge", "Ge", "Ge", "Ge", "Ge", "Ge", "Ge", "Ge", "Ge", "Ge", "Ge", "Ge", "Ge", "Ge", "Ge", "Ge", "Ge", "Ge", "Ge", "Ge", "Ge", "Ge", "Ge", "Ge", "Ge", "Ge", "Ge", "Ge", "Ge", "Ge", "Ge", "Ge", "Ge", "Ge", "Ge", "Ge", "Ge", "Ge", "Ge", "Ge", "Ge", "Ge", "Ge", "Ge", "Ge", "Ge", "Ge", "Ge", "Ge", "Ge", "Ge", "Ge", "Ge", "Ge", "Ge", "Ge", "Ge", "Ge", "Ge", "Ge", "Ge", "Ge", "Ge", "Ge", "Ge", "Ge", "Ge", "Ge", "Ge", "Ge", "Ge", "Ge", "Ge", "Ge", "Ge", "Ge", "Ge", "Ge", "Ge", "Ge", "Ge", "Ge", "Ge", "Ge", "Ge", "Ge", "Ge", "Ge", "Ge", "Ge", "Ge", "Sc", "Ge", "Ge", "Ge", "Ge", "Ge", "Ge", "Ge", "Ge", "Ge", "Ge", "Pd", "Pd", "Pd", "Pd", "Pd", "Pd", "Pd", "Pd", "Pd", "Pd", "Pd", "Pd", "Sc", "Sc", "Sc", "Sc", "Sc", "Sc", "Ga", "Ga", "Ga", "Ga", "Ga", "Ga", "Pd", "Pd", "Pd", "Pd", "Pd", "Pd", "Pd", "Pd", "Pd", "Pd", "Pd", "Pd", "Sc", "Sc", "Sc", "Sc", "Sc", "Sc", "Ga", "Ga", "Ga", "Ga", "Ga", "Ga", "Pd", "Pd", "Pd", "Pd", "Pd", "Pd", "Pd", "Pd", "Pd", "Pd", "Pd", "Pd", "Sc", "Sc", "Sc", "Sc", "Sc", "Sc", "Ga", "Ga", "Ga", "Ga", "Ga", "Ga", "Pd", "Pd", "Pd", "Pd", "Pd", "Pd", "Pd", "Pd", "Pd", "Pd", "Pd", "Pd"], "cartesian_positions_angstrom": [[-9.549, -5.504, -15.864], [-3.713, -7.456, -15.658], [-7.552, 0.165, -15.575], [-3.648, 2.018, -15.664], [-5.746, -3.585, -15.595], [-6.679, -6.439, -15.727], [-4.552, -0.833, -15.608], [-1.618, -1.836, -15.317], [-6.732, 3.195, -15.483], [-4.258, -10.414, -15.149], [-8.838, -2.548, -15.222], [-2.514, -4.857, -14.994], [-5.723, -8.376, -14.186], [-5.588, 1.133, -14.117], [-8.497, -7.566, -13.985], [-8.402, 1.906, -13.766], [-4.91, -5.559, -13.891], [-3.949, -2.825, -13.76], [-6.612, -1.693, -13.799], [-7.739, -4.64, -13.818], [-10.314, -5.977, -13.495], [-2.12, 0.028, -13.429], [-2.838, -7.34, -13.346], [-8.683, -0.441, -13.027], [-9.972, -3.789, -12.575], [-4.442, -0.625, -12.616], [-5.819, -3.717, -12.468], [-8.254, 4.383, -12.372], [-6.418, 2.72, -12.325], [-7.162, -6.508, -12.199], [-2.07, -2.94, -12.162], [-3.56, 2.016, -12.096], [-4.542, -9.688, -12.068], [-4.821, -7.242, -11.847], [-8.043, -2.55, -11.253], [-8.032, 0.05, -10.249], [-8.071, 5.431, -10.14], [-10.09, -4.39, -10.07], [-4.068, -0.039, -10.137], [-6.021, 1.525, -10.088], [-7.968, -5.684, -9.999], [-2.05, -4.274, -10.076], [-5.94, -9.993, -9.972], [-4.032, -5.757, -9.993], [-5.965, -4.242, -9.93], [-8.045, -1.346, -8.1], [-10.019, -2.859, -8.082], [-3.996, -1.401, -8.052], [-2.015, -2.869, -8.052], [-7.999, -7.118, -8.001], [-6.016, 2.844, -8.018], [-8.028, 4.219, -8.014], [-6.013, -8.548, -8.017], [-6.022, -2.753, -7.996], [-4.011, -7.136, -7.984], [-6.02, -4.257, -6.02], [-6.02, 1.419, -6.02], [-2.007, -4.257, -6.02], [-2.007, 1.419, -6.02], [-10.033, -4.257, -6.02], [-4.013, 0.0, -6.02], [-8.027, -5.676, -6.02], [0.0, 0.0, -6.02], [-4.013, -5.676, -6.02], [-8.027, 0.0, -6.02], [-4.013, -1.419, -4.013], [-8.027, -7.095, -4.013], [-8.027, 4.257, -4.013], [-4.013, -7.095, -4.013], [-8.027, -1.419, -4.013], [-6.02, -8.514, -4.013], [-6.02, -2.838, -4.013], [-10.033, -2.838, -4.013], [-2.007, -2.838, -4.013], [-6.02, 2.838, -4.013], [-2.007, 1.419, -2.007], [-6.02, -4.257, -2.007], [-10.033, -4.257, -2.007], [-2.007, -4.257, -2.007], [-6.02, 1.419, -2.007], [-4.013, -5.676, -2.007], [-4.013, 0.0, -2.007], [-8.027, 0.0, -2.007], [0.0, 0.0, -2.007], [-8.027, -5.676, -2.007], [-4.013, -7.095, 0.0], [-4.013, -1.419, 0.0], [-8.027, -1.419, 0.0], [-8.027, 4.257, 0.0], [-8.027, -7.095, 0.0], [-2.007, -2.838, 0.0], [-6.02, -8.514, 0.0], [-6.02, 2.838, 0.0], [-10.033, -2.838, 0.0], [-6.02, -2.838, 0.0], [-2.007, -4.257, 2.007], [-2.007, 1.419, 2.007], [-6.02, 1.419, 2.007], [-10.033, -4.257, 2.007], [-6.02, -4.257, 2.007], [0.0, 0.0, 2.007], [-4.013, -5.676, 2.007], [-8.027, -5.676, 2.007], [-8.027, 0.0, 2.007], [-4.013, 0.0, 2.007], [-8.027, 4.257, 4.013], [-4.013, -7.095, 4.013], [-8.027, -7.095, 4.013], [-8.027, -1.419, 4.013], [-4.013, -1.419, 4.013], [-10.033, -2.838, 4.013], [-2.007, -2.838, 4.013], [-6.02, -2.838, 4.013], [-6.02, 2.838, 4.013], [-6.02, -8.514, 4.013], [-10.033, -4.257, 6.02], [-2.007, -4.257, 6.02], [-6.02, -4.257, 6.02], [-6.02, 1.419, 6.02], [-2.007, 1.419, 6.02], [-8.027, 0.0, 6.02], [0.0, 0.0, 6.02], [-4.013, 0.0, 6.02], [-8.027, -5.676, 6.02], [-4.013, -5.676, 6.02], [-8.002, -7.164, 7.906], [-6.021, 2.868, 7.961], [-5.985, -8.486, 7.963], [-2.027, -2.809, 7.992], [-8.04, 4.266, 8.057], [-4.03, -1.421, 8.051], [-3.98, -7.066, 8.071], [-10.014, -2.857, 8.11], [-8.04, -1.396, 8.112], [-6.036, -2.862, 8.099], [-6.018, -9.936, 9.892], [-8.063, -5.848, 9.9], [-5.996, 1.438, 9.912], [-2.074, -4.125, 10.05], [-9.977, -4.353, 10.1], [-8.066, 0.161, 10.08], [-0.017, 0.008, 10.083], [-4.012, -0.011, 10.142], [-6.144, -4.394, 10.113], [-3.979, -5.751, 10.21], [-4.432, -2.648, 11.245], [-7.918, -7.19, 11.95], [-5.83, -8.654, 11.977], [-5.806, 2.652, 12.009], [-1.935, -2.609, 12.185], [-9.348, -4.039, 12.516], [-3.672, -6.739, 12.514], [-0.509, -0.501, 12.48], [-8.054, 0.043, 12.544], [-6.715, -3.563, 12.654], [-4.08, -0.255, 12.892], [-10.245, -6.444, 13.279], [-7.874, 2.586, 13.382], [-3.59, -9.234, 13.448], [-2.16, -4.77, 13.511], [-9.413, -1.789, 13.598], [-6.317, -1.33, 13.573], [-7.653, -5.563, 13.761], [-2.186, 0.992, 13.809], [-4.902, -5.017, 14.061], [-3.784, -2.472, 14.045], [-5.768, -7.636, 14.233], [-5.53, 1.371, 14.124], [-1.526, -1.388, 15.167], [-7.886, 0.568, 15.38], [-3.462, -6.996, 15.445], [-9.821, -4.864, 15.396], [-7.728, -8.737, 15.634], [-5.885, -3.143, 15.684], [-6.698, 3.472, 15.595], [-4.741, -0.406, 15.767], [-4.673, -9.698, 15.774], [-2.835, -4.147, 15.835], [-6.622, -5.966, 15.996], [-8.737, -2.167, 15.985], [-5.574, -7.906, 17.38], [-7.753, 5.325, 17.165], [-5.878, 1.556, 17.13], [-3.532, -2.154, 17.148], [-9.749, -0.25, 17.434], [-7.884, -4.093, 17.392], [-8.771, 2.538, 17.23], [-6.857, -1.207, 17.424], [-4.626, -5.086, 17.413], [-10.762, -3.164, 17.466], [-8.89, -6.823, 17.23], [-2.558, 0.52, 17.04], [-4.662, -0.29, 18.832], [-2.678, -4.008, 19.066], [-8.775, -2.174, 19.103], [-6.777, -6.015, 18.961], [-4.74, -9.872, 19.013], [-6.762, 3.467, 18.896], [-3.697, -6.933, 19.061], [-9.782, -5.042, 19.03], [-3.735, 2.516, 18.761], [-1.698, -1.265, 18.994], [-7.729, 0.674, 18.994], [-5.696, -3.13, 18.842], [-2.83, 0.703, 20.583], [-8.6, 2.495, 20.709], [-6.644, -1.276, 20.503], [-4.793, -4.988, 20.514], [-10.78, -3.178, 20.67], [-8.769, -6.968, 20.55], [-9.735, -0.263, 20.777], [-7.734, -4.108, 20.641], [-5.798, -7.886, 20.632], [-7.591, 5.33, 20.746], [-5.703, 1.587, 20.591], [-3.829, -2.174, 20.689], [-5.802, -3.182, 22.35], [-3.802, -6.874, 22.276], [-9.644, -5.035, 22.39], [-3.768, 2.572, 22.299], [-1.72, -1.211, 22.17], [-7.611, 0.509, 22.325], [-4.778, -9.732, 22.236], [-6.669, 3.442, 22.383], [-4.719, -0.291, 22.225], [-2.801, -4.069, 22.288], [-8.716, -2.238, 22.384], [-6.726, -5.983, 22.269], [-3.754, -2.14, 23.797], [-9.808, -0.283, 23.92], [-7.526, -4.334, 24.261], [-5.746, -7.844, 23.95], [-7.819, 5.611, 23.957], [-5.605, 1.364, 24.027], [-10.838, -3.095, 23.946], [-8.586, -6.894, 24.084], [-2.711, 0.688, 23.913], [-8.795, 2.491, 23.787], [-6.505, -1.308, 24.152], [-4.776, -5.064, 24.106]]}}, {"contact_face": "(110)", "contact_strains_percent": [3.4, 3.4], "area_angstrom2": 91.1, "formula": "Ga20Ge104Pd42Sc23", "electron_barrier_eV": 0.47, "hole_barrier_eV": 0.19, "interface_energy_J_per_m2": 0.52, "rough_electron_barriers_at_the_semiconductors_upper_and_lower_faces_from_the_field_in_its_middle_eV": [0.53, 0.4], "k_mesh": [4, 2, 1], "largest_force_eV_per_angstrom": 0.044, "relaxation_settled": true, "thickest_mixed_layer_angstrom": 2.4, "contact_atoms": 85, "contact_atoms_over_3.6_angstrom_from_the_semiconductors": 56, "structure_from_the_learned_potential": {"lattice_angstrom": [[8.027, 0.0, 0.0], [0.0, 11.351, 0.0], [-3.919, 0.008, 41.506]], "species": ["Sc", "Sc", "Sc", "Ga", "Ga", "Ga", "Pd", "Pd", "Pd", "Pd", "Pd", "Pd", "Ga", "Pd", "Pd", "Pd", "Pd", "Ga", "Pd", "Pd", "Ga", "Sc", "Sc", "Sc", "Sc", "Ge", "Ge", "Ge", "Ge", "Ge", "Ge", "Ge", "Ge", "Ge", "Ge", "Ge", "Ge", "Ge", "Ge", "Ge", "Ge", "Ge", "Ge", "Ge", "Ge", "Ge", "Ge", "Ge", "Ge", "Ge", "Ge", "Ge", "Ge", "Ge", "Ge", "Ge", "Ge", "Ge", "Ge", "Ge", "Ge", "Ge", "Ge", "Ge", "Ge", "Ge", "Ge", "Ge", "Ge", "Ge", "Ge", "Ge", "Ge", "Ge", "Ge", "Ge", "Ge", "Ge", "Ge", "Ge", "Ge", "Ge", "Ge", "Ge", "Ge", "Ge", "Ge", "Ge", "Ge", "Ge", "Ge", "Ge", "Ge", "Ge", "Ge", "Ge", "Ge", "Ge", "Ge", "Ge", "Ge", "Ge", "Ge", "Ge", "Ge", "Ge", "Ge", "Ge", "Ge", "Ge", "Ge", "Ge", "Ge", "Ge", "Ge", "Ge", "Ge", "Ge", "Ge", "Ge", "Ge", "Ge", "Ge", "Ge", "Ge", "Ge", "Ge", "Ge", "Sc", "Pd", "Sc", "Sc", "Sc", "Ga", "Pd", "Pd", "Pd", "Pd", "Ga", "Pd", "Ge", "Pd", "Pd", "Pd", "Pd", "Pd", "Pd", "Sc", "Ga", "Ga", "Ga", "Sc", "Sc", "Pd", "Pd", "Pd", "Ga", "Ga", "Ga", "Sc", "Sc", "Sc", "Pd", "Pd", "Pd", "Pd", "Pd", "Pd", "Ga", "Ga", "Ga", "Sc", "Sc", "Sc", "Pd", "Pd", "Pd", "Pd", "Pd", "Pd", "Ga", "Ga", "Ga", "Sc", "Sc", "Sc", "Pd", "Pd", "Pd"], "cartesian_positions_angstrom": [[7.908, 7.819, -16.821], [2.399, 4.134, -16.58], [5.392, 0.505, -16.465], [8.045, 2.075, -16.492], [2.702, 9.786, -16.622], [5.185, 6.151, -16.461], [2.645, 7.005, -16.657], [5.155, 8.951, -16.509], [7.638, 4.982, -16.393], [4.976, 3.413, -16.362], [2.619, 1.198, -16.565], [8.261, 10.669, -16.663], [6.763, 9.913, -14.765], [1.248, 8.814, -14.658], [0.978, 3.376, -14.433], [3.554, 5.278, -14.472], [6.665, 7.297, -14.517], [3.77, 2.12, -14.433], [6.491, 2.006, -14.386], [3.721, 10.82, -14.442], [1.079, 6.147, -14.502], [6.291, 4.683, -14.041], [3.907, 7.917, -14.231], [1.142, 0.449, -14.196], [5.879, 0.176, -12.573], [8.05, 9.884, -12.234], [2.202, 2.773, -12.22], [4.06, 4.422, -12.149], [6.025, 8.306, -12.22], [0.241, 4.393, -12.093], [1.909, 8.282, -12.17], [6.164, 2.929, -11.978], [3.844, 9.84, -12.103], [1.987, 1.422, -10.146], [-0.009, 11.31, -10.112], [4.027, 5.71, -10.055], [6.06, 7.082, -10.061], [3.973, 11.316, -10.066], [0.053, 5.671, -10.004], [6.021, 1.443, -9.981], [2.008, 7.103, -10.003], [2.012, 2.796, -8.071], [6.039, 8.497, -8.047], [3.986, 4.279, -8.052], [8.018, 9.951, -8.043], [0.026, 4.244, -8.021], [2.005, 8.541, -8.023], [4.035, 9.924, -8.029], [6.007, 2.879, -7.994], [6.02, 7.095, -6.02], [6.02, 1.419, -6.02], [2.007, 7.095, -6.02], [2.007, 1.419, -6.02], [0.0, 0.0, -6.02], [0.0, 5.676, -6.02], [4.013, 0.0, -6.02], [4.013, 5.676, -6.02], [0.0, 9.932, -4.013], [0.0, 4.257, -4.013], [4.013, 9.932, -4.013], [4.013, 4.257, -4.013], [2.007, 2.838, -4.013], [2.007, 8.514, -4.013], [6.02, 2.838, -4.013], [6.02, 8.514, -4.013], [2.007, 1.419, -2.007], [2.007, 7.095, -2.007], [6.02, 1.419, -2.007], [6.02, 7.095, -2.007], [4.013, 5.676, -2.007], [4.013, 0.0, -2.007], [0.0, 5.676, -2.007], [0.0, 0.0, -2.007], [4.013, 4.257, 0.0], [4.013, 9.932, 0.0], [0.0, 4.257, 0.0], [0.0, 9.932, 0.0], [6.02, 8.514, 0.0], [6.02, 2.838, 0.0], [2.007, 8.514, 0.0], [2.007, 2.838, 0.0], [6.02, 7.095, 2.007], [6.02, 1.419, 2.007], [2.007, 7.095, 2.007], [2.007, 1.419, 2.007], [0.0, 0.0, 2.007], [0.0, 5.676, 2.007], [4.013, 0.0, 2.007], [4.013, 5.676, 2.007], [0.0, 9.932, 4.013], [0.0, 4.257, 4.013], [4.013, 9.932, 4.013], [4.013, 4.257, 4.013], [2.007, 2.838, 4.013], [2.007, 8.514, 4.013], [6.02, 2.838, 4.013], [6.02, 8.514, 4.013], [2.007, 1.419, 6.02], [2.007, 7.095, 6.02], [6.02, 1.419, 6.02], [6.02, 7.095, 6.02], [4.013, 5.676, 6.02], [4.013, 0.0, 6.02], [0.0, 5.676, 6.02], [0.0, 0.0, 6.02], [2.004, 2.904, 7.959], [0.012, 9.909, 8.004], [4.029, 4.28, 8.031], [6.004, 8.54, 8.016], [2.04, 8.522, 8.037], [7.976, 4.256, 8.049], [5.986, 2.793, 8.059], [4.022, 9.991, 8.113], [2.125, 1.49, 9.933], [4.034, 5.704, 10.016], [7.965, 11.342, 10.0], [6.002, 7.124, 10.002], [8.001, 5.696, 10.036], [1.985, 7.076, 10.016], [5.968, 1.398, 10.109], [4.065, 11.149, 10.355], [2.212, 2.976, 12.018], [4.352, 4.461, 12.125], [7.671, 9.864, 12.049], [1.744, 8.321, 12.11], [6.234, 2.846, 12.088], [0.127, 4.439, 12.146], [5.714, 8.268, 12.15], [1.801, 0.159, 12.204], [3.775, 9.714, 12.436], [5.429, -0.019, 13.861], [2.49, 4.632, 14.185], [7.733, 8.176, 14.199], [5.229, 6.297, 14.025], [2.461, 7.373, 14.304], [8.094, 10.992, 14.362], [2.279, 1.796, 14.278], [5.146, 2.539, 14.352], [7.779, 2.235, 14.394], [7.813, 5.518, 14.378], [2.62, 10.391, 14.604], [6.694, 1.437, 16.567], [3.913, 5.811, 16.243], [4.118, 0.301, 16.227], [1.198, 9.136, 16.383], [0.99, 3.52, 16.351], [6.558, 7.15, 16.44], [4.143, 8.589, 16.112], [1.21, 6.357, 16.382], [6.646, 10.04, 16.422], [3.648, 2.896, 16.346], [6.337, 4.295, 16.233], [1.325, 0.658, 16.601], [2.746, 7.482, 18.27], [5.285, 3.263, 18.538], [7.936, 10.785, 18.567], [5.227, 6.088, 18.549], [7.995, 2.484, 18.529], [2.764, 10.12, 18.422], [2.605, 4.616, 18.415], [5.294, 0.378, 18.652], [8.016, 7.989, 18.572], [7.792, 5.187, 18.442], [2.756, 1.872, 18.523], [5.372, 8.841, 18.612], [6.586, 6.875, 20.689], [1.312, 3.405, 20.583], [4.097, 10.416, 20.71], [1.268, 6.116, 20.556], [4.103, 2.194, 20.694], [6.821, 9.8, 20.665], [6.68, 4.144, 20.718], [1.555, 0.535, 20.574], [3.89, 7.712, 20.757], [4.008, 4.861, 20.743], [6.992, 1.359, 20.638], [1.458, 9.12, 20.554], [2.636, 6.371, 22.796], [5.354, 2.955, 22.818], [8.262, 10.792, 22.772], [5.323, 5.887, 22.843], [8.088, 2.252, 22.863], [2.726, 9.766, 22.853], [2.632, 3.752, 22.931], [5.589, 0.247, 22.657], [8.243, 7.917, 22.691], [8.08, 5.09, 22.845], [3.027, 1.015, 22.823], [5.616, 8.781, 22.728]]}, "structure_relaxed_in_r2scan": {"lattice_angstrom": [[8.027, 0.0, 0.0], [0.0, 11.351, 0.0], [-3.943, 0.05, 41.517]], "species": ["Sc", "Sc", "Sc", "Ga", "Ga", "Ga", "Pd", "Pd", "Pd", "Pd", "Pd", "Pd", "Ga", "Pd", "Pd", "Pd", "Pd", "Ga", "Pd", "Pd", "Ga", "Sc", "Sc", "Sc", "Sc", "Ge", "Ge", "Ge", "Ge", "Ge", "Ge", "Ge", "Ge", "Ge", "Ge", "Ge", "Ge", "Ge", "Ge", "Ge", "Ge", "Ge", "Ge", "Ge", "Ge", "Ge", "Ge", "Ge", "Ge", "Ge", "Ge", "Ge", "Ge", "Ge", "Ge", "Ge", "Ge", "Ge", "Ge", "Ge", "Ge", "Ge", "Ge", "Ge", "Ge", "Ge", "Ge", "Ge", "Ge", "Ge", "Ge", "Ge", "Ge", "Ge", "Ge", "Ge", "Ge", "Ge", "Ge", "Ge", "Ge", "Ge", "Ge", "Ge", "Ge", "Ge", "Ge", "Ge", "Ge", "Ge", "Ge", "Ge", "Ge", "Ge", "Ge", "Ge", "Ge", "Ge", "Ge", "Ge", "Ge", "Ge", "Ge", "Ge", "Ge", "Ge", "Ge", "Ge", "Ge", "Ge", "Ge", "Ge", "Ge", "Ge", "Ge", "Ge", "Ge", "Ge", "Ge", "Ge", "Ge", "Ge", "Ge", "Ge", "Ge", "Ge", "Ge", "Ge", "Sc", "Pd", "Sc", "Sc", "Sc", "Ga", "Pd", "Pd", "Pd", "Pd", "Ga", "Pd", "Ge", "Pd", "Pd", "Pd", "Pd", "Pd", "Pd", "Sc", "Ga", "Ga", "Ga", "Sc", "Sc", "Pd", "Pd", "Pd", "Ga", "Ga", "Ga", "Sc", "Sc", "Sc", "Pd", "Pd", "Pd", "Pd", "Pd", "Pd", "Ga", "Ga", "Ga", "Sc", "Sc", "Sc", "Pd", "Pd", "Pd", "Pd", "Pd", "Pd", "Ga", "Ga", "Ga", "Sc", "Sc", "Sc", "Pd", "Pd", "Pd"], "cartesian_positions_angstrom": [[7.915, 7.768, -16.806], [2.43, 4.098, -16.57], [5.4, 0.511, -16.465], [8.056, 2.076, -16.476], [2.744, 9.743, -16.603], [5.216, 6.162, -16.447], [2.621, 6.937, -16.66], [5.247, 9.002, -16.506], [7.674, 4.915, -16.434], [5.023, 3.42, -16.368], [2.631, 1.155, -16.562], [8.262, 10.64, -16.671], [6.807, 9.958, -14.738], [1.253, 8.842, -14.681], [0.978, 3.396, -14.418], [3.551, 5.28, -14.469], [6.67, 7.327, -14.478], [3.805, 2.125, -14.462], [6.526, 1.966, -14.379], [3.664, 10.856, -14.421], [1.063, 6.163, -14.507], [6.295, 4.717, -14.069], [3.914, 7.907, -14.27], [1.12, 0.488, -14.184], [5.859, 0.154, -12.543], [8.072, 9.929, -12.169], [2.162, 2.746, -12.208], [4.03, 4.389, -12.156], [6.03, 8.361, -12.213], [0.212, 4.357, -12.064], [1.888, 8.284, -12.172], [6.152, 2.921, -12.003], [3.82, 9.82, -12.103], [1.984, 1.408, -10.123], [-0.03, 11.332, -10.059], [4.026, 5.698, -10.069], [6.042, 7.108, -10.07], [3.967, 11.296, -10.062], [0.032, 5.691, -10.01], [5.998, 1.462, -9.982], [2.006, 7.093, -10.006], [2.012, 2.808, -8.065], [6.033, 8.494, -8.041], [3.984, 4.288, -8.053], [8.014, 9.939, -8.026], [0.019, 4.25, -8.031], [2.008, 8.537, -8.029], [4.037, 9.922, -8.023], [5.998, 2.888, -7.984], [6.02, 7.095, -6.02], [6.02, 1.419, -6.02], [2.007, 7.095, -6.02], [2.007, 1.419, -6.02], [0.0, 0.0, -6.02], [0.0, 5.676, -6.02], [4.013, 0.0, -6.02], [4.013, 5.676, -6.02], [0.0, 9.932, -4.013], [0.0, 4.257, -4.013], [4.013, 9.932, -4.013], [4.013, 4.257, -4.013], [2.007, 2.838, -4.013], [2.007, 8.514, -4.013], [6.02, 2.838, -4.013], [6.02, 8.514, -4.013], [2.007, 1.419, -2.007], [2.007, 7.095, -2.007], [6.02, 1.419, -2.007], [6.02, 7.095, -2.007], [4.013, 5.676, -2.007], [4.013, 0.0, -2.007], [0.0, 5.676, -2.007], [0.0, 0.0, -2.007], [4.013, 4.257, 0.0], [4.013, 9.932, 0.0], [0.0, 4.257, 0.0], [0.0, 9.932, 0.0], [6.02, 8.514, 0.0], [6.02, 2.838, 0.0], [2.007, 8.514, 0.0], [2.007, 2.838, 0.0], [6.02, 7.095, 2.007], [6.02, 1.419, 2.007], [2.007, 7.095, 2.007], [2.007, 1.419, 2.007], [0.0, 0.0, 2.007], [0.0, 5.676, 2.007], [4.013, 0.0, 2.007], [4.013, 5.676, 2.007], [0.0, 9.932, 4.013], [0.0, 4.257, 4.013], [4.013, 9.932, 4.013], [4.013, 4.257, 4.013], [2.007, 2.838, 4.013], [2.007, 8.514, 4.013], [6.02, 2.838, 4.013], [6.02, 8.514, 4.013], [2.007, 1.419, 6.02], [2.007, 7.095, 6.02], [6.02, 1.419, 6.02], [6.02, 7.095, 6.02], [4.013, 5.676, 6.02], [4.013, 0.0, 6.02], [0.0, 5.676, 6.02], [0.0, 0.0, 6.02], [1.993, 2.905, 7.956], [0.015, 9.923, 8.003], [4.026, 4.281, 8.03], [6.01, 8.55, 8.017], [2.029, 8.527, 8.021], [7.97, 4.266, 8.057], [5.987, 2.797, 8.053], [4.012, 9.978, 8.088], [2.12, 1.48, 9.923], [4.028, 5.746, 9.986], [7.952, 11.354, 9.995], [6.013, 7.15, 10.016], [8.003, 5.703, 10.05], [1.983, 7.118, 10.015], [5.934, 1.389, 10.102], [4.037, 11.12, 10.319], [2.205, 2.966, 12.007], [4.319, 4.488, 12.058], [7.676, 9.843, 12.052], [1.72, 8.335, 12.121], [6.161, 2.838, 12.095], [0.088, 4.404, 12.137], [5.732, 8.285, 12.192], [1.774, 0.157, 12.21], [3.769, 9.724, 12.42], [5.493, -0.089, 13.854], [2.484, 4.642, 14.177], [7.763, 8.147, 14.243], [5.186, 6.295, 13.993], [2.517, 7.35, 14.258], [8.13, 10.956, 14.373], [2.254, 1.8, 14.275], [5.157, 2.452, 14.366], [7.752, 2.196, 14.4], [7.777, 5.51, 14.363], [2.674, 10.426, 14.575], [6.706, 1.399, 16.585], [3.92, 5.817, 16.237], [4.15, 0.281, 16.242], [1.29, 9.162, 16.373], [0.977, 3.528, 16.329], [6.528, 7.122, 16.425], [4.135, 8.606, 16.119], [1.226, 6.381, 16.346], [6.664, 10.02, 16.414], [3.633, 2.882, 16.318], [6.301, 4.268, 16.235], [1.345, 0.678, 16.591], [2.73, 7.466, 18.297], [5.258, 3.242, 18.532], [7.949, 10.778, 18.556], [5.231, 6.068, 18.553], [7.984, 2.477, 18.513], [2.759, 10.137, 18.43], [2.608, 4.622, 18.385], [5.32, 0.364, 18.674], [8.01, 8.001, 18.518], [7.808, 5.215, 18.42], [2.764, 1.848, 18.534], [5.36, 8.829, 18.634], [6.651, 6.87, 20.694], [1.316, 3.411, 20.542], [4.088, 10.393, 20.714], [1.276, 6.134, 20.552], [4.103, 2.174, 20.706], [6.852, 9.788, 20.661], [6.675, 4.125, 20.691], [1.563, 0.525, 20.611], [3.926, 7.682, 20.767], [4.014, 4.856, 20.75], [7.024, 1.363, 20.67], [1.465, 9.088, 20.56], [2.626, 6.38, 22.799], [5.344, 2.965, 22.846], [8.262, 10.757, 22.806], [5.321, 5.876, 22.843], [8.084, 2.267, 22.892], [2.733, 9.749, 22.85], [2.623, 3.74, 22.9], [5.606, 0.23, 22.664], [8.252, 7.913, 22.746], [8.076, 5.09, 22.833], [3.061, 1.017, 22.845], [5.642, 8.769, 22.731]]}}], "notes_on_the_results": {"notes": ["in all of its cells the two crystals have mixed, so the interface isn't abrupt: the barrier there is that of the mixed layer found, and not of the contact's own crystal and face, and the interface energy includes the heat of that reaction, as far as this thin cell and short search let it go", "the search could add or remove atoms at the chemical potentials given, as if from a reservoir, and the interface energy includes what that gained; had the two crystals been their only source, with pure elements left over, the same cells would give 1.20 J/m², or less if those elements reacted in turn"]}, "run_times": ["structure search with the learned potential PET-MAD, 3 runs (179 to 240 atoms): 684 to 1,086 s each on 16 vCPUs (AMD EPYC).", "r²SCAN relaxation in our DFT code (179 atoms): 439 s on 16 vCPUs (AMD EPYC).", "r²SCAN single point in our DFT code (179 atoms): 350 s on 60 vCPUs (AMD EPYC).", "r²SCAN relaxation in our DFT code, 2 runs (189 to 240 atoms): 249 to 501 s each on 60 vCPUs (AMD EPYC, Intel Xeon).", "r²SCAN single point in our DFT code, 2 runs (189 to 240 atoms): 222 to 289 s each on 60 vCPUs (AMD EPYC)."]}